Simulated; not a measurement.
{"formula": "YRuAsO", "space_group": "P4/nmm", "property": "electric field gradients and quadrupole couplings", "method": {"name": "r²SCAN", "program": "dft", "known_error": "In our tests on 74 crystals, 83 quadrupole couplings of various elements lay typically 10% from the measured ones, and within 25% four times in five, though small ones can be far off."}, "notes": ["The gradients are for atoms at rest. Vzz is the tensor's principal value of largest size. A coupling is the size of eQVzz/h, for the isotope's tabulated quadrupole moment Q (Stone, IAEA, INDC(NDS)-0833, 2021)."], "caution": "Some of these results are doubtful; see the notes after them.", "values": {"sites": {"Y": {"Vzz_1e21_V_per_m2": 6.3, "asymmetry": 0.0}, "Ru": {"Vzz_1e21_V_per_m2": 4.8, "asymmetry": 0.0, "isotope": "101Ru", "quadrupole_coupling_size_MHz": 53.4, "highest_NQR_line_MHz": 16.0}, "As": {"Vzz_1e21_V_per_m2": -6.5, "asymmetry": 0.0, "Vzz_axis": "along c", "isotope": "75As", "quadrupole_coupling_size_MHz": 48.9, "highest_NQR_line_MHz": 24.4}, "O": {"Vzz_1e21_V_per_m2": 0.02}}}, "structure": {"origin_choice": 2, "cell": {"a": 4.022, "c": 8.077}, "sites": [["Y", "2c", 0.25, 0.25, 0.3713], ["Ru", "2a", 0.75, 0.25, 0], ["As", "2c", 0.25, 0.25, 0.8352], ["O", "2b", 0.75, 0.25, 0.5]], "relaxed_in": "r²SCAN", "starting_structure": "a calculated one, made by putting other elements into a structure from the Materials Project or the Crystallography Open Database and relaxing it with the learned potential PET-OMat"}, "ground_state": {"method": "r²SCAN", "program": "dft", "energy_above_hull_meV_per_atom": 0, "magnetic_order": "none"}, "notes_on_the_results": {"notes": ["By Löwdin's projections, As's p orbital along the axis of Vzz holds 1.23 electrons, and the two across it 1.17 each on average. These counts move charge from anions to cations, so they compare only between sites with like neighbours, and to about 0.03 electron. In our tests an imbalance of under 0.2 electron followed the gradient poorly.", "At Y, Ru and O, a coarser mesh of k-points may change the gradient by up to a quarter, or by 0.04 × 10²¹ V/m² where it is small.", "At O the asymmetry comes out as 0.00, and 17O's coupling and highest NQR line as 0.014 and 0.004 MHz. Only Vzz is given as a value, and it shows only that the gradient is near zero, since in a metal so small a one may be mostly the k-mesh's noise."]}, "run_times": {"this_property": ["r²SCAN single point with electric field gradients (8 atoms, 2,800 k-points): 14 s on 16 vCPUs (AMD EPYC).", "r²SCAN single point with electric field gradients (8 atoms, 1,440 k-points): 25 s on 4 vCPUs (AMD EPYC).", "r²SCAN single point (8 atoms, 648 k-points): 17 s on 4 vCPUs (AMD EPYC).", "Together these used 6.5 vCPU-minutes."]}}